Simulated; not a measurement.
{"formula": "Au8In2Sb", "space_group": "C2/m", "property": "Mössbauer parameters", "of": {"nucleus": "121Sb"}, "method": {"name": "r²SCAN", "program": "dft", "known_error": "In our tests its isomer shifts missed 16 measured ones by 0.5 mm/s on average, and its quadrupole couplings missed 83 measured ones of various elements, three of them Sb's, by 10% in the median."}, "notes": ["The parameters are for atoms at rest. Velocities are for the γ ray of 37.13 keV. The coupling is eQVzz, for the ground level's tabulated quadrupole moment Q of −543 mb (Stone, IAEA, INDC(NDS)-0833, 2021).", "The isomer shift is against InSb, from the density at the nucleus by a straight line that is fitted to the measured shifts of 16 sites. In our tests that line put InSb itself at +0.47 mm/s, and not at zero. How well it ranks similar crystals hasn't been tested.", "Spin–orbit coupling is left out, which can move the gradients at and beside Au, In and Sb. In our tests it moved some heavy elements' by next to nothing, and Bi's in Bi₂Se₃ by over half."], "values": {"sites": {"Sb": {"isomer_shift_mm_per_s": -1.76, "quadrupole_coupling_mm_per_s": 6.36, "Vzz_1e21_V_per_m2": -14.5, "asymmetry": 0.52, "Vzz_axis": "towards a neighbouring Au"}}}, "structure": {"cell": {"a": 6.947, "b": 12.976, "c": 5.38, "beta": 113.41}, "sites": [["Au", "4g", 0, 0.2272, 0], ["Au", "4i", 0.4347, 0, 0.224], ["Au", "8j", 0.2051, 0.1167, 0.7128], ["In", "4h", 0, 0.3051, 0.5], ["Sb", "2a", 0, 0, 0]], "relaxed_in": "r²SCAN", "starting_structure": "a calculated one from the Alexandria database"}, "ground_state": {"method": "r²SCAN", "program": "dft", "energy_above_hull_meV_per_atom": 78, "magnetic_order": "none"}, "notes_on_the_results": {"notes": ["By Löwdin's projections, Sb's valence shell holds 1.83 s and 3.55 p electrons, of which the p orbital along the axis of Vzz holds 1.25 electrons, and the two across it 1.15 each on average. These counts move charge from anions to cations, so they compare only between sites with like neighbours, and to about 0.03 electron. In our tests an imbalance of under 0.2 electron followed the gradient poorly. In a few test crystals an s electron was worth about −19 mm/s of shift, and a p electron +1."]}, "run_times": {"this_property": ["r²SCAN single point with electric field gradients, 2 runs (11 atoms): 26 s (441 k-points) and 43 s (900 k-points) on 16 vCPUs (Intel Xeon).", "r²SCAN single point (11 atoms, 441 k-points): 23 s on 16 vCPUs (Intel Xeon).", "Together these used 25 vCPU-minutes."]}}